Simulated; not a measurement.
{"material": "Cd", "space_group": "P6_3/mmc (194)", "method": "Plane-wave PAW DFT in our DFT code, on a perfect, fully ordered crystal, which may really be disordered, or stable only at another pressure or temperature. The main method, r²SCAN, relaxed it at 0 K within its space group, and searched its primitive cell for a lower electronic or magnetic state. Its Fermi surface is in r²SCAN, PBEsol, LAK (the meta-GGA of Lebeda, Aschebrock and Kümmel), HSE06 and r²SCAN with spin–orbit coupling, all from that structure and any moments, with no further search. Spin–orbit coupling is left out unless it's named. The interpolated bands were cut into sheets at a row of energies, for a thermal mean at 295 K, and Chambers's formula was summed over the electrons' semiclassical orbits on them, without magnetic breakdown. Except in any section on phonons, the scattering isn't calculated. Every state is assumed to have either the same mean free path λ or the same relaxation time, whose size then cancels from the weak-field Hall coefficient. In LAK, HSE06 and r²SCAN with spin–orbit coupling the sheets are the program's coarser ones, since the run with the usual ones failed. The Hall tensors for assumed scattering in LAK, HSE06 and r²SCAN with spin–orbit coupling, at 295 K, and any bands' parts of them, come instead from further runs, in which our own code summed the weak-field limit of Chambers's formula over the sheets' triangles, with no orbits. Those sheets were cut at the usual accuracy, though in LAK, HSE06 and r²SCAN with spin–orbit coupling without the program's optional refinement.", "definitions": "The Hall tensor R is that of E = (R B) × J, and is negative for electrons. Its mean is a third of its trace. The Hall density is 1/|eR|, from that mean, and counts the carriers only for a single round pocket. ρλ is the resistivity times an equal path, and its mean is that of the mean conductivity. The Hall mobility is the size of the mean R over the mean resistivity, so in an anisotropic metal it mixes directions. It's left out where the anisotropy is extreme, or puts it above the mobility for every choice of axes. The ballistic conductance is per area of the named plane. x lies along a, y in the plane of a and b, and z at right angles to both.", "tests": "Our tests, as shares of a Hall tensor's largest component (or of 0.5e-10 m³/C, if that is more), for assumed scattering: in the main method, finer meshes and sheets moved about 4,000 metals' tensors at 0 K by a median 0.3%, about one in 100 by over 10%, and the worst by 56%. Our own sum over the triangles stands in for the orbits where the usual sheets failed, where ρλ differs over tenfold between directions, or where the tensors at 0 and 295 K lie very far apart. In PBEsol, VASP with BoltzTraP2 repeated 131 cells of up to 8 atoms within a median 2.5% for equal paths and 5% for equal times, though a tenth were over about 20% off, and the worst 73%. The finer settings moved the mean transverse magnetoresistance at 100 T nm by a median 0.3% of itself and up to 20%, where it's over 0.001%. HSE06's k-mesh is twice as coarse as the others', and neither it nor the phonons' meshes were tested.", "lab_check": "Our Hall coefficients missed their lab check, which was fixed beforehand for equal paths. In 16 nonmagnetic elements at room temperature, the main method's differed from the measured ones by a median 59%, and had the wrong sign in 5 of the 14 that aren't near zero. For equal times they differed by 41%, with one of those signs wrong and another value near zero, and with the phonons' own scattering by 24% (in 15), with none wrong. Most of the measurements were taken at second hand, and one doubtful one was left out.", "series": ["Elemental metals: Hall coefficients"], "doubts": ["Some of these results are doubtful; see the notes after them."], "with_the_phonons'_scattering": {"method": "The linearised Boltzmann equation was solved at 295 K, at each functional's own 0 K lattice and without spin–orbit coupling, with harmonic phonons and their couplings from density-functional perturbation theory. It leaves out thermal expansion, anharmonicity, defects and all other scattering. The mean free path is ρλ over the resistivity, averaged over three axes.", "doubts": ["Some of these results are doubtful; see the notes after them."], "by_method": {"r²SCAN": {"Hall_coefficient_1e-10_m3_C": {"field along a": 0.374, "field along c": 1.42, "mean": 0.722}, "resistivity_uohm_cm": {"along a": 11.6, "along c": 19.8, "mean": 13.5}, "mean_free_path_nm": 9.18, "Hall_mobility_cm2_V_s": 5.4, "cell_lengths_A": [2.963, 2.963, 5.805]}, "PBEsol": {"Hall_coefficient_1e-10_m3_C": {"field along a": 0.548, "field along c": 1.88, "mean": 0.991}, "resistivity_uohm_cm": {"along a": 7.15, "along c": 9.49, "mean": 7.79}, "mean_free_path_nm": 15.5, "Hall_mobility_cm2_V_s": 13.0, "cell_lengths_A": [2.957, 2.957, 5.541]}, "RPBE": {"Hall_coefficient_1e-10_m3_C": {"field along a": 1.18, "field along c": 0.819, "mean": 1.06}, "resistivity_uohm_cm": {"along a": 15.8, "along c": 29.5, "mean": 18.7}, "mean_free_path_nm": 5.92, "Hall_mobility_cm2_V_s": 5.7, "cell_lengths_A": [3.081, 3.081, 5.928]}}, "the_resistivity's_lab_check": "This method passed its lab check on elemental metals. At room temperature the main method differed from the measured phonon-limited resistivities of 7 nonmagnetic cubic metals by 8% on average (6 too low), and gave no value for one hexagonal one. In the one magnet, whose scattering by spins it leaves out, it was 55% too low. It differed from less certain values for Ru by 13% on average (all too low).", "notes_on_the_results": {"doubts": ["In r²SCAN and RPBE the program warned that its phonons hadn't converged with their meshes."]}}, "Hall_coefficient_at_295_K_for_assumed_scattering_1e-10_m3_C": {"r²SCAN": {"equal_mean_free_paths": {"field along a": -0.082, "field along c": 4.6, "mean": 1.48}, "equal_relaxation_times": {"field along a": -0.933, "field along c": 1.26, "mean": -0.202}}, "PBEsol": {"equal_mean_free_paths": {"field along a": 0.158, "field along c": 4.19, "mean": 1.5}, "equal_relaxation_times": {"field along a": -0.822, "field along c": 1.05, "mean": -0.198}}, "LAK": {"equal_mean_free_paths": {"field along a": -0.166, "field along c": 4.77, "mean": 1.48}, "equal_relaxation_times": {"field along a": -0.976, "field along c": 1.79, "mean": -0.054}}, "HSE06": {"equal_mean_free_paths": {"field along a": -0.036, "field along c": 4.6, "mean": 1.51}, "equal_relaxation_times": {"field along a": -0.928, "field along c": 1.55, "mean": -0.103}}, "r²SCAN with spin–orbit coupling": {"equal_mean_free_paths": {"field along a": -0.119, "field along c": 4.69, "mean": 1.48}, "equal_relaxation_times": {"field along a": -0.962, "field along c": 1.41, "mean": -0.172}}}, "its_mean_for_equal_paths": {"sign": "All 5 methods with a value have it positive, though they share that assumption.", "range_across_methods_1e-10_m3_C": 0.03, "as_percent_of_their_mean_size": 2.0, "equal_times_give_the_opposite_sign_in": ["r²SCAN", "PBEsol", "LAK", "HSE06", "r²SCAN with spin–orbit coupling"]}, "by_band_in_r²SCAN_for_equal_paths": {"about": "The bands near the Fermi level, upwards in energy, but for those with next to no part. Two that a screw axis sticks together on a face of the zone count as one.", "bands": [{"percent_of_the_conductivity": 65.4, "part_of_the_mean_Hall_coefficient_1e-10_m3_C": 2.66}, {"percent_of_the_conductivity": 34.6, "part_of_the_mean_Hall_coefficient_1e-10_m3_C": -1.18}]}, "magnetoresistance": {"about": "The rise of the resistivity in a field, in % and to no finer than 0.001, for equal paths. It depends only on the field times the path. A mean is over fields and currents along x, y and z. These values have no lab check.", "transverse_mean": {"r²SCAN": {"100 T nm": 1.8, "1000 T nm": 36.0}, "PBEsol": {"100 T nm": 1.8, "1000 T nm": 37.0}, "LAK": {"100 T nm": 1.8, "1000 T nm": 35.0}, "HSE06": {"100 T nm": 1.9, "1000 T nm": 35.0}, "r²SCAN with spin–orbit coupling": {"100 T nm": 1.8, "1000 T nm": 36.0}}, "longitudinal_mean": {"r²SCAN": {"100 T nm": 0.49, "1000 T nm": 11.0}, "PBEsol": {"100 T nm": 0.52, "1000 T nm": 12.0}, "LAK": {"100 T nm": 0.47, "1000 T nm": 10.0}, "HSE06": {"100 T nm": 0.49, "1000 T nm": 11.0}, "r²SCAN with spin–orbit coupling": {"100 T nm": 0.46, "1000 T nm": 10.0}}, "in_r²SCAN_at_100_T_nm": {"field along x": {"current along x": 0.58, "current along y": 1.0, "current along z": 0.41}, "field along y": {"current along x": 1.0, "current along y": 0.5, "current along z": 0.41}, "field along z": {"current along x": 4.0, "current along y": 4.0, "current along z": 0.38}}}, "Fermi_surface": {"r²SCAN": {"rho_lambda_1e-16_ohm_m2": {"along a": 12.3, "along c": 12.5, "mean": 12.4}, "mean_speed_1e5_m_s": 16.0, "ballistic_conductance_1e15_S_m2": {"(0001)": 0.573, "(10-10)": 0.571, "(11-20)": 0.615, "(10-11)": 0.599}}, "PBEsol": {"rho_lambda_1e-16_ohm_m2": {"along a": 12.0, "along c": 12.0, "mean": 12.0}, "mean_speed_1e5_m_s": 15.4, "ballistic_conductance_1e15_S_m2": {"(0001)": 0.597, "(10-10)": 0.589, "(11-20)": 0.633, "(10-11)": 0.619}}, "LAK": {"rho_lambda_1e-16_ohm_m2": {"along a": 12.5, "along c": 12.4, "mean": 12.5}, "mean_speed_1e5_m_s": 15.9, "ballistic_conductance_1e15_S_m2": {"(0001)": 0.572, "(10-10)": 0.566, "(11-20)": 0.61, "(10-11)": 0.594}}, "HSE06": {"rho_lambda_1e-16_ohm_m2": {"along a": 12.4, "along c": 12.1, "mean": 12.3}, "mean_speed_1e5_m_s": 17.2, "ballistic_conductance_1e15_S_m2": {"(0001)": 0.587, "(10-10)": 0.573, "(11-20)": 0.617, "(10-11)": 0.603}}, "r²SCAN with spin–orbit coupling": {"rho_lambda_1e-16_ohm_m2": {"along a": 12.4, "along c": 12.6, "mean": 12.5}, "mean_speed_1e5_m_s": 15.8, "ballistic_conductance_1e15_S_m2": {"(0001)": 0.569, "(10-10)": 0.568, "(11-20)": 0.611, "(10-11)": 0.596}}}, "at_0_K": {"Hall_coefficient_1e-10_m3_C": {"r²SCAN": {"equal_mean_free_paths": {"field along a": -0.088, "field along c": 4.6, "mean": 1.48}, "equal_relaxation_times": {"field along a": -0.934, "field along c": 1.26, "mean": -0.202}}}, "largest_change_of_a_component_with_finer_meshes_and_sheets_in_r²SCAN": {"equal_mean_free_paths": {"1e-10_m3_C": 0.002, "percent_of_the_largest_component": 0.1}, "equal_relaxation_times": {"1e-10_m3_C": 0.003, "percent_of_the_largest_component": 0.2}}}, "copper_calculated_likewise": {"Hall_coefficient_at_295_K_1e-10_m3_C": {"with_the_phonons'_scattering": {"r²SCAN": -0.399, "PBEsol": -0.389, "RPBE": -0.477}, "equal_mean_free_paths": {"r²SCAN": -0.357, "PBEsol": -0.358, "LAK": -0.35, "HSE06": -0.375}, "equal_relaxation_times": {"r²SCAN": -0.452, "PBEsol": -0.453, "LAK": -0.444, "HSE06": -0.472}}, "transverse_magnetoresistance_at_100_T_nm_percent": {"r²SCAN": 0.027, "PBEsol": 0.027, "LAK": 0.027, "HSE06": 0.028}}, "structure_in_r²SCAN": {"conventional_cell": {"lengths_A": [2.9629, 2.9629, 5.805], "angles_deg": [90.0, 90.0, 120.0]}, "primitive_vectors_A": [[2.9629, 0.0, 0.0], [-1.4814, 2.5659, 0.0], [0.0, 0.0, 5.805]], "fractional_sites": [["Cd", 0.3333, 0.6667, 0.25], ["Cd", 0.6667, 0.3333, 0.75]]}, "notes_on_the_results": {"doubts": ["The mean Hall coefficient's sign depends on the scattering: r²SCAN's for equal paths is the opposite of that for equal times, and so may be wrong."]}, "run_times": ["r²SCAN relaxation of the crystal, with a search for lower electronic states, in our DFT code (2 atoms): 16 s on 32 vCPUs (AMD EPYC).", "r²SCAN Fermi sheets at 295 K, with their orbits in a magnetic field, in our DFT code (2 atoms): 186 s on 16 vCPUs (Intel Xeon).", "r²SCAN Fermi sheets at 0 K, with their orbits in a magnetic field, in our DFT code, 2 runs (2 atoms): 17 to 37 s each on 16 vCPUs (Intel Xeon).", "PBEsol Fermi sheets at 295 K, with their orbits in a magnetic field, in our DFT code (2 atoms): 130 s on 16 vCPUs (AMD EPYC 9755).", "LAK Fermi sheets at 295 K, with their orbits in a magnetic field, in our DFT code, in which at least one calculation stopped for want of memory: 18 s on 16 vCPUs (AMD EPYC).", "LAK Fermi sheets at 295 K, with their orbits in a magnetic field, in our DFT code (2 atoms): 103 s on 16 vCPUs (Intel Xeon).", "HSE06 Fermi sheets at 295 K, with their orbits in a magnetic field, in our DFT code, in which at least one calculation stopped for want of memory: 20 s on 16 vCPUs (AMD EPYC).", "HSE06 Fermi sheets at 295 K, with their orbits in a magnetic field, in our DFT code (2 atoms): 86 s on 16 vCPUs (AMD EPYC 9755).", "r²SCAN with spin–orbit coupling Fermi sheets at 295 K, with their orbits in a magnetic field, in our DFT code, in which at least one calculation stopped for want of memory: 48 s on 16 vCPUs (AMD EPYC).", "r²SCAN with spin–orbit coupling Fermi sheets at 295 K, with their orbits in a magnetic field, in our DFT code (2 atoms): 66 s on 16 vCPUs (Intel Xeon).", "r²SCAN phonons and their Hall coefficient, in our DFT code (2 atoms): 605 s on 32 vCPUs (Intel Xeon).", "PBEsol relaxation of the crystal, with a search for lower electronic states, in our DFT code (2 atoms): 14 s on 32 vCPUs (AMD EPYC 9755).", "PBEsol phonons and their Hall coefficient, in our DFT code (2 atoms): 204 s on 32 vCPUs (AMD EPYC 9755).", "RPBE relaxation of the crystal, with a search for lower electronic states, in our DFT code (2 atoms): 16 s on 32 vCPUs (AMD EPYC 9755).", "RPBE phonons and their Hall coefficient, in our DFT code (2 atoms): 405 s on 32 vCPUs (Intel Xeon).", "LAK Fermi sheets at 295 K, for the sum over their triangles, in our DFT code (2 atoms): 26 s on 16 vCPUs (Intel Xeon).", "HSE06 Fermi sheets at 295 K, for the sum over their triangles, in our DFT code (2 atoms): 41 s on 16 vCPUs (Intel Xeon).", "r²SCAN with spin–orbit coupling Fermi sheets at 295 K, for the sum over their triangles, in our DFT code (2 atoms): 21 s on 16 vCPUs (AMD EPYC)."]}